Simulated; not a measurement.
{"formula": "Y4SnSbN", "space_group": "Cmcm", "property": "electric field gradients and quadrupole couplings", "method": {"name": "r²SCAN+rVV10", "program": "dft", "known_error": "In our tests on 74 crystals, none a known magnet or with a U, 83 quadrupole couplings lay typically 10% from the measured ones, but small ones can be far off, and in four salts with nearly degenerate d orbitals Fe's Mössbauer splittings were mostly 1.6 to 3 times too large."}, "notes": ["The gradients are for atoms at rest. Vzz is the tensor's principal value of largest size. A coupling is the size of eQVzz/h, for the isotope's tabulated quadrupole moment Q (Stone, IAEA, INDC(NDS)-0833, 2021). A site's number counts its element's sites in the structure's order.", "Spin–orbit coupling is left out, which can move the gradients at and beside Sn and Sb. In our tests it moved some heavy elements' by next to nothing, and Bi's in Bi₂Se₃ by over half.", "The gradients are those of the magnetic state, whose order, uneven filling of the orbitals or slight distortion can give a site a gradient or an asymmetry that the structure's symmetry forbids. Where it makes a site's atoms differ, the largest is given. An NQR line leaves out the hyperfine field of that order, which would split it."], "caution": "Some of these results are doubtful; see the notes after them.", "values": {"sites": {"Y1": {"Vzz_1e21_V_per_m2": -5.47, "asymmetry": 0.8}, "Y2": {"Vzz_1e21_V_per_m2": -6.83, "asymmetry": 0.62}, "Y3": {"Vzz_1e21_V_per_m2": -20.6, "asymmetry": 0.31}, "Sn": {"Vzz_1e21_V_per_m2": -4.07, "asymmetry": 0.08}, "Sb": {"Vzz_1e21_V_per_m2": -4.6, "asymmetry": 0.11, "Vzz_axis": "along b (towards a neighbouring Y)", "isotope": "121Sb", "quadrupole_coupling_size_MHz": 60.3, "highest_NQR_line_MHz": 18.1}, "N": {"Vzz_1e21_V_per_m2": 4.14, "asymmetry": 0.0, "isotope": "14N", "quadrupole_coupling_size_MHz": 2.04, "highest_NQR_line_MHz": 1.54}}}, "structure": {"cell": {"a": 6.548, "b": 16.069, "c": 6.55}, "sites": [["Y", "4c", 0, 0.0863, 0.25], ["Y", "4c", 0, 0.4146, 0.25], ["Y", "8d", 0.25, 0.25, 0], ["Sn", "4c", 0, 0.608, 0.25], ["Sb", "4c", 0, 0.8915, 0.25], ["N", "4c", 0, 0.2498, 0.25]], "relaxed_in": "r²SCAN+rVV10", "starting_structure": "a calculated one from the Alexandria database"}, "ground_state": {"method": "r²SCAN+rVV10", "program": "dft", "energy_above_hull_meV_per_atom": 82, "magnetic_order": "ferromagnetic"}, "notes_on_the_results": {"notes": ["By Löwdin's projections, Sb's p orbital along the axis of Vzz holds 1.33 electrons, and the two across it 1.30 each on average. These counts move charge from anions to cations, so they compare only between sites with like neighbours, and to about 0.03 electron. In our tests an imbalance of under 0.2 electron followed the gradient poorly.", "At Y1, Y2, Y3, Sn and N, a coarser mesh of k-points may change the gradient by up to a quarter, or by 0.04 × 10²¹ V/m² where it is small.", "The remaining notes are on the crystal's structure and ground state.", "DFT often gives a metal weak moments that the real one lacks, so this one's may not be real."]}, "run_times": {"this_property": ["r²SCAN+rVV10 single point with electric field gradients, 2 runs (14 atoms, spin-polarised): 48 s (560 k-points) and 65 s (270 k-points) on 16 vCPUs.", "r²SCAN+rVV10 single point (14 atoms, 270 k-points, spin-polarised): 40 s on 16 vCPUs (AMD EPYC).", "Together these used 41 vCPU-minutes."]}}